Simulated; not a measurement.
{"formula": "CsMgCrCl6", "space_group": "P312", "property": "orbital make-up of the electronic states", "method": {"name": "r²SCAN+U+rVV10 (U = 1 eV on Cr), with Löwdin's projections of the states", "program": "our DFT code", "known_error": "In our tests on eleven compounds of Cr to Ni, VASP's U, which acts on other orbitals than our DFT code's, gave the d states 1 to 9 points more of the valence edge, in one made the lowest empty state another band's, and moved the d states' centre up by up to 0.4 eV and the anion's p down by up to 0.6 in the five where those were compared, while another choice of orbitals often changes a share by 10 to 60% of itself."}, "notes": ["Our DFT code projects the states on free atoms' orbitals, made orthogonal by Löwdin's method, and our own script averages over energy, so counts and shares are approximate.", "A shell's centre is the mean energy of the middle 80% of its filled states, over all its element's atoms, and its marks are the means around their 10% and 90% points. Its count includes its share of the bonds, so a formally empty shell has one too.", "Energies are from the valence-band top, and states are counted down to −17 eV. A shell may have gaps between its marks, so its centre is a mean and needn't be a level. Weight in a distant band can pull a mark far out, and the centre too.", "The U lowers the filled states of the shell that it acts on and raises the empty ones, so these figures depend on its size.", "The shares of the highest filled and the lowest empty state are means over any states that are degenerate with them. Those within 0.3 eV can differ, since a flatter band nearby can outweigh that state.", "The rest of the states lies in shells that aren't named, such as most elements' outer s, or in no orbital, as between the atoms. Most metals' empty p shells aren't projected on, so their neighbours' counts and shares take in part of that weight.", "The empty d shell of Cs isn't projected on, so the other atoms' shares take in part of that weight.", "These states are calculated without spin–orbit coupling, which would split Cs 5p.", "The remaining notes are on the crystal's structure and ground state.", "In our tests on five chlorides and bromides, the gap in r²SCAN with a U was up to 1.5 eV too narrow.", "r²SCAN+U+rVV10 can choose the wrong magnetic order, or give one to a crystal that really has none."], "caution": "The crystal's structure or ground state is in some doubt; see the notes after the results.", "structure": {"cell": {"a": 6.27, "c": 7.805}, "sites": [["Cs", "1a", 0, 0, 0], ["Mg", "1d", "1/3", "2/3", 0.5], ["Cr", "1f", "2/3", "1/3", 0.5], ["Cl", "6l", 0.3721, 0.0153, 0.3246]], "relaxed_in": "r²SCAN+U+rVV10 (U = 1 eV on Cr)", "starting_structure": "a calculated one from the Alexandria database"}, "values": {"filled_shells": {"Cs 5p": {"electrons_per_atom": 6.0, "centre_eV": -6.25, "lower_mark_eV": -6.3, "upper_mark_eV": -5.9}, "Cr 3d": {"electrons_per_atom": 4.4, "centre_eV": -1.9, "lower_mark_eV": -4.5, "upper_mark_eV": -0.2}, "Cl 3p": {"electrons_per_atom": 5.6, "centre_eV": -1.68, "lower_mark_eV": -3.3, "upper_mark_eV": -0.5}}, "shares_within_0.3_eV_of_the_valence_band_top_percent": {"Cl 3p": 64, "Cr 3d": 34, "the rest": 2}, "shares_within_0.3_eV_of_the_conduction_band_bottom_percent": {"Cr 3d": 61, "Cl 3p": 33, "the rest": 6}, "shares_of_the_highest_filled_state_percent": {"Cl 3p": 68, "Cr 3d": 31, "the rest": 1}, "shares_of_the_lowest_empty_state_percent": {"Cr 3d": 63, "Cl 3p": 31, "the rest": 6}, "other_spins_edge_below_the_valence_band_top_eV": 0.36, "other_spins_edge_above_the_conduction_band_bottom_eV": 1.29, "top_and_bottom_have_opposite_spins": false}, "ground_state": {"method": "r²SCAN+U+rVV10", "program": "our DFT code", "energy_above_hull_meV_per_atom": 37, "magnetic_order": "ferromagnetic", "kind_of_order_is_decided_in_this_method": false}, "notes_on_the_results": {"notes": ["The highest energy at which Cs 5p holds most of the states is −6.15 eV, and the next band begins 2.20 eV above that.", "The remaining notes are on the crystal's structure and ground state.", "The magnetic order is undecided, since the lowest states are too close to rank with confidence."]}, "run_times": {"this_property": ["Our DFT code, r²SCAN+U+rVV10 single point with density of states (9 atoms, 100 k-points, 700-point k-mesh for the density of states, spin-polarised): 38 s on 16 vCPUs (Intel Xeon)."]}}